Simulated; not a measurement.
{"formula": "RbKZn2AsP", "space_group": "P3m1", "property": "refractive index and optical absorption", "method": {"name": "r²SCAN+rVV10 by independent particles, moved to HSE06's gap, without excitons, local fields, phonons or spin–orbit coupling", "program": "dft", "known_error": "In our tests on 54 crystals with direct gaps over 1.2 eV, it missed the refractive index measured below the gap by 3% on average, while Abbe numbers were about a quarter too high, and absorption near the edge was often only half the measured."}, "notes": ["The onsets share the error of HSE06's gap. In our tests on 150 semiconductors to which it gave 1 to 4 eV, HSE06 missed the measured gap by 0.3 eV on average, and was up to about 1 eV too narrow in ionic ones."], "caution": "Some of these results are doubtful; see the notes after them.", "values": {"refractive_index_at_long_wavelengths": 2.69, "electronic_permittivity": 7.25, "refractive_index_at_589_nm": 3.11, "refractive_index_at_589_nm_by_polarisation": {"across c": 3.43, "along c": 2.34}, "birefringence_at_long_wavelengths": 0.726, "birefringence_at_589_nm": 1.088, "abbe_number": null, "onset_of_direct_absorption_at_1_per_μm_eV": 1.33, "onset_above_band_gap_eV": 0.06, "onset_of_direct_absorption_at_10_per_μm_eV": 2.5, "direct_absorption_at_589_nm_per_μm": 6.7, "efficiency_of_an_ideal_solar_cell_0.5_μm_thick_by_direct_absorption_percent": 29.8}, "structure": {"cell": {"a": 4.135, "c": 10.421}, "sites": [["Rb", "1a", 0, 0, 0], ["K", "1a", 0, 0, 0.4942], ["Zn", "1b", "1/3", "2/3", 0.2565], ["Zn", "1c", "2/3", "1/3", 0.7376], ["As", "1b", "1/3", "2/3", 0.7385], ["P", "1c", "2/3", "1/3", 0.2559]], "relaxed_in": "r²SCAN+rVV10", "starting_structure": "a calculated one from the Open Quantum Materials Database"}, "ground_state": {"method": "r²SCAN+rVV10", "program": "dft", "energy_above_hull_meV_per_atom": 9, "magnetic_order": "none"}, "notes_on_the_results": {"notes": ["Every transition is moved up by 0.36 eV, which makes the least direct gap 1.27 eV, as in HSE06. That is also its band gap.", "The transition across r²SCAN+rVV10's least direct gap, at Γ, is allowed: its Kane energy 2|p|²/m is 3.96 eV, as a mean over polarisations (5.9 across c and 0.00 along c). That is summed over the 2 transitions within about 0.03 eV of the lowest.", "Some polarisation reaches 1 per μm at 1.31 eV, and at 2.77 eV all of them do, a spread of 1.46 eV. By axis, it is first reached at 1.31 eV across c and 2.77 eV along c.", "Up to 8 eV, the mean ε₂, smoothed by 0.1 eV, has peaks of 7.5 at 3.0 eV, 11 at 4.2 eV and 6.2 at 6.8 eV.", "Light of 589 nm lies above the direct gap, so the index there is the real part of a complex one, which we haven't tested and which can change fast with the wavelength. The mean index rises by 0.4203 from 656 to 486 nm, for an Abbe number of 5.0, which doesn't count, since the crystal absorbs at or near those wavelengths.", "Sunlight (AM1.5G) offers 36.6 mA/cm² above the band gap of 1.27 eV, of which a film 500 nm thick on a mirror, with no reflection at its front, absorbs 33.2. With only the radiative loss of a perfect absorber with that gap, a film's efficiency would be 29.8%.", "Spin–orbit coupling, which is left out, narrows the band gap by 0.08 eV, and may move the onsets by as much.", "The remaining notes are on the crystal's structure and ground state.", "At its size, the gap in r²SCAN+rVV10 is typically 20 to 40% too narrow, by our tests, and can be under half the real one."]}, "run_times": {"this_property": ["HSE06 single point with band energies (6 atoms, 144 k-points, bands at 1 k-point): 24 s on 16 vCPUs (Intel Xeon).", "r²SCAN+rVV10 single point with independent-particle optics (6 atoms, 243 k-points, 60 bands, k·p interpolation between the k-points): 46 s on 4 vCPUs (Intel Xeon).", "r²SCAN+rVV10 single point with independent-particle optics (6 atoms, 243 k-points, 1 k-point for the optics, 10 empty bands): 36 s on 4 vCPUs (Intel Xeon).", "Together these used 12 vCPU-minutes."]}}